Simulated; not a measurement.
{"material": "amorphous SiO₂/largely crystalline HfO₂ with an oxide layer of 50% Gd and 50% Y", "family": "dipole layers between amorphous silica and largely crystalline hafnia", "design": {"dopant": "Y", "codopant": "Gd", "share": 50}, "added_cations_1e14_per_cm2": {"Gd": 3.63, "Y": 3.63}, "method": "Learned potentials made this structure. NEP89 quenched the two films, and PET-MAD relaxed them, and then, with every mass set to 25 u, melted the middle of the stack at 5000 K, held it at 3200 K for 4.5 ps, cooled it to 1400 K in 9 ps and then to 100 K, and relaxed it. r²SCAN in VASP at 420 eV (PAW, Γ point, dipole correction) then relaxed it for up to 12 steps, towards 0.12 eV/Å. Atoms tagged 0 stayed where the potentials put them, and those tagged 2 moved as one body. A threshold shift is the vacuum step of a blank, which is the same stack with a layer of HfO₂, less this stack's. The learned potential is poor for open 4f shells, so it melted Y in place of Gd, and only the DFT relaxation tells the two apart. There Gd is trivalent, with its 4f electrons held in the core, so their levels are left out of the gap. Our DFT code has no PAW file of Eu, Gd or Yb with 4f in the core, so VASP calculated these cells. The undoped ones are our DFT code's.", "check_against_measurements": "This method missed its check: for six elements, differences between mean shifts were 0.32 V off, where 0.25 was allowed and predicting no change gives 0.44. That supports a large change's direction, and not its size. The other quantities are unchecked. Measured with Gd alone, in other stacks: about −0.35 V from a cap of unknown dose, though +0.11 V without the gate's silicon overlayer (Caraveo-Frescas et al., Applied Physics Letters, 2012). Measured with Y alone, in other stacks: −0.14 V for 0.1 nm of its oxide, and −0.22 V for 0.7 nm (Zheng et al., IEEE Transactions on Electron Devices, 2022).", "limits": "There is no silicon channel, gate metal or fixed charge, and the layer was put at the interface by hand. The potentials have no explicit long-range electrostatics. PET-MAD's energies favour large dipoles more than r²SCAN's do, so it probably exaggerates differences between layers. The slab's free faces can set its gap. The melt's height is fixed by an assumed volume for each oxide, which the added thickness mostly repeats.", "note": "This is one small glass. Its step scatters from glass to glass by 0.6 to 1.2 V, depending on the layer, so only the mean of many is a prediction. A state's shares are of its weight inside VASP's PAW spheres, and another division would give other shares.", "zero_of_the_shifts": "The blank only adds HfO₂ to HfO₂, which should shift nothing, yet its vacuum step lies 0.26 ± 0.05 V from that of the stack with no layer, for an unknown cause. So the zero of these shifts is unsure by about that much, and those from the blank were mostly more negative than the measured ones.", "threshold_shift_of_all_cells_V": {"mean": -0.5, "standard_error": 0.072, "cells": 128, "mean_from_the_stack_with_no_layer": -0.236}, "r2SCAN": {"vacuum_step_hafnia_less_silica_eV": -2.304, "slab_gap_eV": 3.858, "highest_filled_state_shares": {"O": 0.96, "Si": 0.0, "Hf": 0.0, "Y": 0.03, "Gd": 0.0}, "lowest_empty_state_shares": {"O": 0.14, "Si": 0.0, "Hf": 0.86, "Y": 0.0, "Gd": 0.0}, "threshold_shift_V": 0.686, "largest_force_left_eV_per_angstrom": 0.049, "dopants": {"Gd": {"effective_coordination_number": 5.13, "oxygen_bond_angstrom": 2.272, "share_of_its_oxygens_on_Si": 0.53, "share_of_its_oxygens_on_Hf": 0.47}, "Y": {"effective_coordination_number": 5.1, "oxygen_bond_angstrom": 2.259, "share_of_its_oxygens_on_Si": 0.89, "share_of_its_oxygens_on_Hf": 0.28}}, "Si_O_Si_bridges": 37, "oxygens_on_one_Si": 22, "O_O_bonds": 0}, "structure_from_the_learned_potentials": {"cell_angstrom": [10.5, 10.5, 29.0], "elements": "O O O O O O Si Si O Si Si O Si Si O O O Si O O O O O Si O Si O O O O O O Si O O Si Si Si O Si O O O O Si O O O Si O O Si Si Si O Si O O O Si O Si O O O Si O O O Si O O O Hf O Hf O O Hf O O O O O Hf Hf O O O O O O Hf O Hf O O O O Hf O O O O O O Hf Hf Hf Hf O O Hf O O O Hf Hf O O O Hf O O O Hf Hf Hf O Hf O O O Hf Hf O O Hf O O O O O Hf Y O O Y O Gd O O O Gd Gd O O Gd O O O O Y Y", "tags": "01001011010111000000111110000110010111011001010100001110001000111111111121122112221212221211211211112221111212112222212221212222212112111211211111111111111111111111", "positions_angstrom": [[6.141, 8.973, 7.321], [5.764, 7.727, 12.919], [9.391, 1.949, 9.081], [10.166, 5.298, 6.275], [0.953, 7.722, 9.886], [6.963, 2.756, 8.434], [8.327, 3.208, 9.218], [5.144, 0.376, 16.236], [1.742, 6.793, 5.503], [4.164, 10.35, 10.466], [8.683, 5.002, 6.881], [8.932, 0.157, 11.168], [6.964, 7.13, 11.952], [8.783, 9.22, 11.927], [5.403, 3.307, 6.476], [3.148, 7.397, 7.68], [1.824, 9.548, 8.004], [3.17, 6.574, 6.275], [3.683, 3.306, 8.454], [4.172, 9.455, 9.07], [5.539, 10.278, 11.272], [6.316, 1.108, 15.344], [0.445, 7.942, 15.358], [3.64, 3.0, 10.025], [3.763, 1.414, 10.184], [0.199, 6.823, 6.026], [8.494, 9.266, 6.597], [4.538, 7.1, 5.547], [6.724, 8.22, 5.026], [0.362, 3.42, 12.684], [1.516, 2.273, 14.897], [7.877, 6.436, 6.66], [0.592, 8.653, 8.591], [2.216, 3.555, 10.672], [10.077, 9.801, 9.075], [9.033, 0.412, 9.548], [0.826, 7.331, 11.453], [2.609, 0.124, 12.929], [7.638, 0.006, 8.835], [6.748, 4.753, 15.03], [10.122, 8.291, 12.048], [3.407, 5.007, 6.527], [8.854, 4.558, 8.455], [2.033, 7.443, 12.446], [5.357, 8.448, 5.964], [2.996, 9.85, 11.547], [4.016, 9.436, 6.306], [1.274, 1.024, 12.631], [8.147, 7.855, 5.815], [7.968, 3.675, 6.196], [6.979, 1.038, 6.488], [7.304, 10.127, 7.309], [0.491, 2.028, 13.626], [5.19, 5.424, 10.064], [5.137, 2.821, 18.306], [4.506, 4.257, 7.442], [0.11, 7.644, 7.427], [5.345, 5.358, 8.356], [4.898, 3.872, 10.607], [3.329, 9.028, 7.755], [9.567, 7.525, 5.047], [6.842, 2.643, 6.824], [8.126, 3.48, 10.764], [3.224, 7.343, 15.049], [8.126, 6.511, 12.935], [2.008, 8.437, 15.269], [4.034, 6.31, 10.701], [3.779, 1.258, 16.198], [6.564, 5.949, 10.876], [1.549, 4.328, 11.923], [7.674, 8.334, 11.122], [9.54, 1.728, 14.171], [10.363, 3.595, 23.972], [3.143, 9.138, 18.704], [3.379, 7.749, 20.142], [10.361, 10.286, 22.447], [5.111, 9.167, 22.159], [6.79, 5.277, 20.274], [5.081, 6.643, 19.813], [5.11, 6.445, 21.96], [5.112, 3.916, 22.15], [6.859, 3.596, 23.97], [6.899, 2.614, 20.032], [8.611, 9.171, 22.154], [5.144, 1.43, 19.791], [6.861, 5.034, 22.44], [10.364, 6.402, 23.912], [10.359, 1.152, 23.924], [8.552, 2.742, 17.999], [1.61, 9.166, 22.155], [10.346, 5.61, 20.25], [3.429, 5.25, 20.272], [1.61, 7.693, 23.544], [3.602, 10.463, 20.21], [3.427, 4.018, 18.25], [8.612, 3.921, 22.158], [8.467, 0.148, 18.298], [6.782, 7.788, 19.915], [8.468, 5.36, 18.285], [7.011, 9.213, 18.463], [5.119, 1.195, 21.963], [8.611, 6.448, 21.958], [3.358, 8.842, 23.974], [6.795, 0.061, 20.252], [9.01, 8.176, 18.781], [1.744, 0.203, 18.517], [6.813, 4.019, 18.463], [1.611, 2.447, 23.549], [8.462, 6.572, 19.849], [5.11, 7.695, 23.547], [3.303, 2.552, 19.938], [7.136, 6.277, 15.448], [10.363, 5.032, 22.441], [3.362, 6.399, 23.916], [1.616, 6.443, 21.958], [10.359, 8.843, 23.971], [3.361, 10.28, 22.446], [10.338, 9.645, 18.362], [6.86, 6.402, 23.915], [6.861, 8.844, 23.973], [8.612, 1.2, 21.963], [1.56, 1.628, 19.911], [1.613, 3.914, 22.154], [1.542, 2.601, 17.908], [3.362, 3.593, 23.971], [3.362, 5.032, 22.441], [8.61, 7.698, 23.542], [5.113, 2.448, 23.545], [3.364, 1.151, 23.915], [8.558, 1.486, 19.812], [1.607, 1.193, 21.966], [10.438, 0.212, 16.63], [1.271, 8.185, 18.883], [6.861, 10.286, 22.448], [1.751, 1.017, 16.541], [10.314, 0.071, 20.216], [4.917, 8.139, 18.175], [8.612, 2.448, 23.549], [2.432, 9.288, 16.668], [10.322, 2.667, 20.047], [6.866, 1.153, 23.923], [5.462, 0.176, 17.88], [5.136, 5.438, 18.177], [1.744, 6.484, 19.88], [8.188, 2.094, 15.795], [0.508, 5.614, 11.544], [6.754, 3.836, 16.394], [3.83, 6.474, 12.877], [3.907, 1.005, 13.398], [8.736, 7.859, 14.956], [5.019, 9.47, 15.419], [2.14, 9.695, 14.194], [3.386, 4.083, 16.356], [8.854, 4.519, 12.36], [10.335, 4.125, 18.439], [8.164, 9.439, 13.442], [7.901, 3.906, 14.232], [5.27, 7.378, 16.116], [1.719, 5.286, 18.31], [2.682, 4.536, 13.052], [7.311, 8.578, 16.595], [5.295, 4.817, 14.286], [5.862, 10.073, 13.325], [3.747, 3.115, 14.563]]}, "structure_after_r2SCAN": {"cell_angstrom": [10.5, 10.5, 29.0], "elements": "O O O O O O Si Si O Si Si O Si Si O O O Si O O O O O Si O Si O O O O O O Si O O Si Si Si O Si O O O O Si O O O Si O O Si Si Si O Si O O O Si O Si O O O Si O O O Si O O O Hf O Hf O O Hf O O O O O Hf Hf O O O O O O Hf O Hf O O O O Hf O O O O O O Hf Hf Hf Hf O O Hf O O O Hf Hf O O O Hf O O O Hf Hf Hf O Hf O O O Hf Hf O O Hf O O O O O Hf Y O O Y O Gd O O O Gd Gd O O Gd O O O O Y Y", "tags": "01001011010111000000111110000110010111011001010100001110001000111111111121122112221212221211211211112221111212112222212221212222212112111211211111111111111111111111", "positions_angstrom": [[6.141, 8.973, 7.321], [5.77, 7.794, 12.802], [9.391, 1.949, 9.081], [10.166, 5.298, 6.275], [0.982, 7.748, 9.879], [6.963, 2.756, 8.434], [8.321, 3.197, 9.205], [5.194, 0.461, 15.977], [1.742, 6.793, 5.503], [4.223, 10.39, 10.406], [8.683, 5.002, 6.881], [8.956, 0.201, 11.145], [6.966, 7.184, 11.851], [8.788, 9.255, 11.855], [5.403, 3.307, 6.476], [3.148, 7.397, 7.68], [1.824, 9.548, 8.004], [3.17, 6.574, 6.275], [3.683, 3.306, 8.454], [4.172, 9.455, 9.07], [5.648, 10.42, 11.112], [6.338, 1.17, 15.033], [0.514, 7.955, 15.249], [3.627, 3.008, 10.012], [3.693, 1.421, 10.18], [0.199, 6.823, 6.026], [8.494, 9.266, 6.597], [4.538, 7.1, 5.547], [6.724, 8.22, 5.026], [0.382, 3.457, 12.53], [1.566, 2.302, 14.641], [7.877, 6.436, 6.66], [0.592, 8.653, 8.591], [2.196, 3.592, 10.584], [10.077, 9.801, 9.075], [9.037, 0.42, 9.528], [0.839, 7.386, 11.439], [2.649, 0.179, 12.798], [7.638, 0.006, 8.835], [6.826, 4.779, 14.803], [10.116, 8.32, 12.027], [3.407, 5.007, 6.527], [8.854, 4.558, 8.455], [2.025, 7.516, 12.453], [5.357, 8.448, 5.964], [3.15, 9.788, 11.534], [4.016, 9.436, 6.306], [1.324, 1.045, 12.383], [8.147, 7.855, 5.815], [7.968, 3.675, 6.196], [6.979, 1.038, 6.488], [7.304, 10.127, 7.309], [0.524, 2.034, 13.392], [5.176, 5.427, 10.034], [5.178, 2.957, 18.027], [4.506, 4.257, 7.442], [0.11, 7.644, 7.427], [5.345, 5.358, 8.356], [4.878, 3.884, 10.612], [3.329, 9.028, 7.755], [9.567, 7.525, 5.047], [6.842, 2.643, 6.824], [8.044, 3.434, 10.74], [3.267, 7.405, 14.867], [8.134, 6.584, 12.831], [2.05, 8.478, 15.086], [4.006, 6.33, 10.62], [3.838, 1.354, 15.992], [6.552, 5.974, 10.822], [1.566, 4.388, 11.827], [7.698, 8.371, 11.012], [9.586, 1.677, 13.925], [10.432, 3.691, 23.59], [3.182, 9.226, 18.442], [3.427, 7.813, 19.823], [10.43, 10.382, 22.064], [5.181, 9.263, 21.777], [6.86, 5.364, 19.918], [5.149, 6.751, 19.465], [5.18, 6.541, 21.578], [5.181, 4.012, 21.768], [6.928, 3.692, 23.587], [6.969, 2.698, 19.682], [8.68, 9.267, 21.772], [5.21, 1.543, 19.453], [6.93, 5.13, 22.058], [10.433, 6.498, 23.53], [10.428, 1.248, 23.541], [8.594, 2.829, 17.673], [1.679, 9.262, 21.773], [10.41, 5.693, 19.868], [3.502, 5.336, 19.907], [1.68, 7.789, 23.161], [3.674, 10.564, 19.884], [3.47, 4.103, 17.915], [8.681, 4.016, 21.775], [8.537, 0.244, 17.951], [6.866, 7.857, 19.585], [8.498, 5.46, 17.907], [7.078, 9.317, 18.183], [5.188, 1.29, 21.58], [8.68, 6.544, 21.575], [3.427, 8.938, 23.592], [6.878, 0.153, 19.92], [9.068, 8.269, 18.452], [1.788, 0.289, 18.213], [6.868, 4.106, 18.126], [1.68, 2.542, 23.166], [8.528, 6.646, 19.476], [5.18, 7.791, 23.164], [3.362, 2.634, 19.621], [7.201, 6.273, 15.309], [10.432, 5.128, 22.058], [3.431, 6.495, 23.533], [1.685, 6.539, 21.575], [10.429, 8.939, 23.588], [3.43, 10.376, 22.063], [10.4, 9.719, 18.042], [6.93, 6.498, 23.532], [6.931, 8.94, 23.59], [8.681, 1.296, 21.58], [1.616, 1.746, 19.546], [1.682, 4.009, 21.771], [1.66, 2.687, 17.569], [3.432, 3.689, 23.588], [3.431, 5.128, 22.058], [8.68, 7.794, 23.16], [5.182, 2.544, 23.162], [3.433, 1.247, 23.533], [8.634, 1.59, 19.45], [1.676, 1.289, 21.583], [10.509, 0.265, 16.323], [1.305, 8.286, 18.622], [6.931, 10.382, 22.065], [1.833, 1.022, 16.221], [10.361, 0.181, 19.872], [4.986, 8.296, 17.936], [8.681, 2.544, 23.167], [2.503, 9.338, 16.462], [10.382, 2.781, 19.656], [6.935, 1.249, 23.54], [5.589, 0.318, 17.596], [5.219, 5.582, 17.818], [1.804, 6.566, 19.52], [8.246, 2.067, 15.537], [0.539, 5.68, 11.48], [6.716, 3.8, 16.108], [3.856, 6.532, 12.773], [3.927, 1.089, 13.239], [8.789, 7.866, 14.796], [5.02, 9.545, 15.209], [2.123, 9.833, 14.107], [3.492, 4.23, 16.037], [8.897, 4.615, 12.179], [10.41, 4.227, 17.99], [8.139, 9.473, 13.348], [8.064, 3.968, 14.093], [5.323, 7.402, 15.898], [1.814, 5.406, 17.943], [2.706, 4.602, 12.936], [7.329, 8.658, 16.336], [5.424, 4.862, 13.973], [5.903, 10.137, 13.158], [3.861, 3.176, 14.309]]}, "run_times": ["melt and quench of 2 cells with the learned potential PET-MAD, 64 runs (164 atoms): 1,919 to 4,267 s each on 4 vCPUs (AMD EPYC, Intel Xeon).", "r²SCAN relaxation in VASP, 128 runs (164 atoms): 941 to 3,904 s each on 16 vCPUs (AMD EPYC, Intel Xeon).", "HSE06 single point in VASP, 4 runs (164 atoms): 1,253 to 2,311 s each on 16 vCPUs (AMD EPYC, Intel Xeon)."]}